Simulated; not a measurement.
{"formula": "BaCoP", "space_group": "P4/nmm", "property": "orbital make-up of the electronic states", "method": {"name": "r²SCAN+rVV10, with Löwdin's projections of the states", "program": "our DFT code", "known_error": "In our tests on 61 crystals, our DFT code and VASP agreed within 0.05 eV on a centre and 1 point on a share nine times in ten, but another choice of orbitals often changes a share by 10 to 60% of itself, and typically moves a centre by 0.1 eV, or by 0.3 for an early metal's d and 0.7 for a metal's p."}, "notes": ["Our DFT code projects the states on free atoms' orbitals, made orthogonal by Löwdin's method, and our own script averages over energy, so counts and shares are approximate.", "A shell's centre is the mean energy of the middle 80% of its filled states, over all its element's atoms, and its marks are the means around their 10% and 90% points. Its count includes its share of the bonds, so a formally empty shell has one too.", "Energies are from the Fermi level, and states are counted down to −12 eV, or −17 for Ba 5p and P 3p. A shell may have gaps between its marks, so its centre is a mean and needn't be a level. Weight in a distant band can pull a mark far out, and the centre too.", "Densities of states are of both spins, and are converged to about 5%, except beside narrow peaks and in dips. Those at the Fermi level are averaged over about 0.1 eV, so beside a steep edge they take in its tail.", "The rest of the states lies in shells that aren't named, such as most elements' outer s, or in no orbital, as between the atoms. Most metals' empty p shells aren't projected on, so their neighbours' counts and shares take in part of that weight.", "The empty d shell of Ba is projected on for the shares, and not for the counts.", "The d shell of Ba is wide enough to take in part of the neighbours' states, so its weight at the Fermi level can be too high.", "These states are calculated without spin–orbit coupling, which would split Ba 5p.", "The remaining notes are on the crystal's structure and ground state.", "r²SCAN puts the magnetic metals Cr, Fe and Co too low in energy beside many of their compounds, so one that has been made can seem unstable, most of all where that element is among its competing phases.", "r²SCAN+rVV10 can give a metal moments that are too large, or that the real one lacks, and can choose the wrong order."], "caution": "The crystal's structure or ground state is in some doubt; see the notes after the results.", "values": {"filled_shells": {"Ba 5p": {"electrons_per_atom": 6.0, "centre_eV": -14.07, "lower_mark_eV": -14.6, "upper_mark_eV": -13.2}, "Co 3d": {"electrons_per_atom": 8.0, "centre_eV": -2.2, "lower_mark_eV": -4.5, "upper_mark_eV": -0.8}, "P 3p": {"electrons_per_atom": 4.1, "centre_eV": -4.19, "lower_mark_eV": -6.2, "upper_mark_eV": -1.7}}, "states_at_the_fermi_level_per_eV_per_atom": 0.46, "mean_states_per_eV_per_atom_in_ranges_from_the_fermi_level": {"−1.5 to 0 eV": 0.9, "−0.3 to 0 eV": 0.46, "0 to 0.3 eV": 0.49, "0 to 1.5 eV": 0.7}, "shares_at_the_fermi_level_percent": {"Ba 5d": 38, "Co 3d": 34, "P 3p": 16, "the rest": 11}, "states_at_the_fermi_level_per_eV_per_atom_of_its_element": {"Ba 5d": 0.53, "Co 3d": 0.48, "P 3p": 0.23}}, "structure": {"origin_choice": 2, "cell": {"a": 3.862, "c": 9.831}, "sites": [["Ba", "2c", 0.25, 0.25, 0.2836], ["Co", "2a", 0.75, 0.25, 0], ["P", "2c", 0.25, 0.25, 0.8891]], "relaxed_in": "r²SCAN+rVV10", "starting_structure": "a calculated one from the Alexandria database"}, "ground_state": {"method": "r²SCAN+rVV10", "program": "our DFT code", "energy_above_hull_meV_per_atom": 74, "magnetic_order": "antiferromagnetic", "kind_of_order_is_decided_in_this_method": false}, "notes_on_the_results": {"notes": ["Within 1.5 eV of the Fermi level the density of states, per eV and atom and averaged over about 0.1 eV, is highest (1.63) at the lower end of that range. Within 1.5 eV of the Fermi level it is lowest (0.43) at −0.10 eV.", "The remaining notes are on the crystal's structure and ground state.", "Another structure of this formula, one from OQMD in space group Cmce, lies 32 meV per atom below the crystal.", "The magnetic order is undecided, since the lowest states are too close to rank with confidence."]}, "run_times": {"this_property": ["Our DFT code, r²SCAN+rVV10 single point with density of states, 2 runs (12 atoms, 243 k-points, 1,156-point k-mesh for the density of states, spin-polarised): 52 to 66 s each on 16 vCPUs (Intel Xeon).", "Of these, the runs added for the analysis of the shells (methods run: r²SCAN+rVV10) used 14 vCPU-minutes.", "Of these, the runs added for the analysis of the Fermi level (methods run: r²SCAN+rVV10) used 18 vCPU-minutes.", "A calculation may also rest on runs that weren't added for it."]}}